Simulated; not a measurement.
{"formula": "Zn5SeS4", "space_group": "I-4m2", "property": "quasiparticle band gap", "method": {"name": "G₀W₀ from r²SCAN, without phonons or spin–orbit coupling, but for the values that name the coupling", "program": "dft", "known_error": "In our tests on 44 semiconductors without heavy atoms, none an oxide, G₀W₀ from r²SCAN missed the measured band gap by 0.15 eV on average, and was more often too wide."}, "notes": ["For the gap with spin–orbit coupling, each band edge is moved as the coupling moves it in r²SCAN.", "Excitons absorb light below this gap: by some tens of meV in a covalent semiconductor, by up to several tenths of an eV in an oxide, and by 1 to 4 eV where molecular ions or separate groups, such as NO₂⁻ or VO₄³⁻, hold them.", "The DFT code gives the quasiparticle levels, and our own scripts extrapolate them in plane waves and k-points and interpolate them onto a denser mesh of k-points."], "structure": {"cell": {"a": 3.851, "c": 27.201}, "sites": [["Zn", "2a", 0, 0, 0], ["Zn", "4e", 0, 0, 0.1957], ["Zn", "4e", 0, 0, 0.4022], ["Se", "2c", 0, 0.5, 0.25], ["S", "4f", 0, 0.5, 0.0489], ["S", "4f", 0, 0.5, 0.6468]], "relaxed_in": "r²SCAN", "starting_structure": "a calculated one from the Materials Project"}, "values": {"band_gap_eV": 3.36, "gap_type": "direct", "valence_top_at": "Γ", "conduction_bottom_at": "Γ", "least_direct_gap_eV": 3.36, "numerical_error_eV": 0.06, "quasiparticle_weight_at_valence_top": 0.79, "quasiparticle_weight_at_conduction_bottom": 0.81, "gap_between_the_same_states_in_r²SCAN_eV": 2.43, "gap_between_the_same_states_with_bare_exchange_eV": 9.5, "band_gap_with_spin_orbit_eV": 3.3, "least_direct_gap_with_spin_orbit_eV": 3.3}, "ground_state": {"method": "r²SCAN", "program": "dft", "energy_above_hull_meV_per_atom": 6, "band_gap_eV": 2.43, "magnetic_order": "none"}, "notes_on_the_results": {"notes": ["On 49 k-points, with the screening and the empty bands cut off at 100 eV, G₀W₀'s gap is an unconverged 3.33 eV. Extrapolating the mesh, from 25 and 49 points, changes that by +0.02 eV. Extrapolating the basis, by runs with harder PAW files and cutoffs of up to 260 eV on a coarser mesh, and by a remainder that is fitted to higher cutoffs in small cells, changes it by +0.02 eV. The numerical error is about ±0.06 eV, mostly from the basis."]}, "run_times": {"this_property": ["G₀W₀@r²SCAN quasiparticle energies with their ground state, 4 runs (10 atoms): from 13 s (2×2×2 k-mesh, 508 bands, 100 eV screening cutoff) to 34 s (2×2×2 k-mesh, 1,041 bands, 165 eV screening cutoff) on 4 vCPUs (AMD EPYC), summing to 95 s.", "G₀W₀@r²SCAN quasiparticle energies with their ground state, 2 runs (10 atoms): 25 s (49 k-points, 508 bands, 100 eV screening cutoff) and 36 s (2×2×2 k-mesh, 1,990 bands, 260 eV screening cutoff) on 16 vCPUs (AMD EPYC).", "r²SCAN single point with band energies (10 atoms, 49 k-points, bands at 14 k-points): 8 s on 4 vCPUs (AMD EPYC).", "r²SCAN+SOC single point with band energies (10 atoms, 49 k-points, with a search for the band edges over many further k-points): 13 s on 16 vCPUs (AMD EPYC).", "Together these used 27 vCPU-minutes."]}}